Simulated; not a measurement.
{"formula": "ZnC2O4·4H2O", "space_group": "P3_121", "property": "electric field gradients and quadrupole couplings", "method": {"name": "r²SCAN+rVV10", "program": "dft", "known_error": "In our tests on 74 crystals, 83 quadrupole couplings of various elements lay typically 10% from the measured ones, and within 25% four times in five, though small ones can be far off."}, "notes": ["The gradients are for atoms at rest. Vzz is the tensor's principal value of largest size. A coupling is the size of eQVzz/h, for the isotope's tabulated quadrupole moment Q (Stone, IAEA, INDC(NDS)-0833, 2021). A site's number counts its element's sites in the structure's order.", "Our tests had no ²H. Where water or a CH₃, NH₃ or NH₄ group turns, a measured coupling is an average, and can be far smaller.", "The remaining notes are on the crystal's structure and ground state.", "The gap in r²SCAN+rVV10 is typically 20 to 30% too narrow, by our tests."], "caution": "Some of these results are doubtful; see the notes after them.", "values": {"sites": {"Zn": {"Vzz_1e21_V_per_m2": 1.44, "asymmetry": 0.49, "Vzz_axis": "at right angles to c", "isotope": "67Zn", "quadrupole_coupling_size_MHz": 4.24, "highest_NQR_line_MHz": 1.22}, "H1": {"Vzz_1e21_V_per_m2": 3.43, "asymmetry": 0.12, "isotope": "2H", "quadrupole_coupling_size_MHz": 0.237, "highest_NQR_line_MHz": 0.185}, "H2": {"Vzz_1e21_V_per_m2": 3.52, "asymmetry": 0.11, "isotope": "2H", "quadrupole_coupling_size_MHz": 0.243, "highest_NQR_line_MHz": 0.189}, "H3": {"Vzz_1e21_V_per_m2": 3.93, "asymmetry": 0.12, "isotope": "2H", "quadrupole_coupling_size_MHz": 0.272, "highest_NQR_line_MHz": 0.212}, "H4": {"Vzz_1e21_V_per_m2": 3.12, "asymmetry": 0.14, "isotope": "2H", "quadrupole_coupling_size_MHz": 0.215, "highest_NQR_line_MHz": 0.169}, "C1": {"Vzz_1e21_V_per_m2": 3.81, "asymmetry": 0.32}, "C2": {"Vzz_1e21_V_per_m2": 3.62, "asymmetry": 0.21}, "O1": {"Vzz_1e21_V_per_m2": -12.6, "asymmetry": 0.85, "isotope": "17O", "quadrupole_coupling_size_MHz": 7.77, "highest_NQR_line_MHz": 2.11}, "O2": {"Vzz_1e21_V_per_m2": -10.9, "asymmetry": 0.62, "isotope": "17O", "quadrupole_coupling_size_MHz": 6.75, "highest_NQR_line_MHz": 1.9}, "O3": {"Vzz_1e21_V_per_m2": -10.8, "asymmetry": 0.7, "isotope": "17O", "quadrupole_coupling_size_MHz": 6.68, "highest_NQR_line_MHz": 1.86}, "O4": {"Vzz_1e21_V_per_m2": -14.8, "asymmetry": 0.66, "isotope": "17O", "quadrupole_coupling_size_MHz": 9.17, "highest_NQR_line_MHz": 2.57}}}, "structure": {"cell": {"a": 7.239, "c": 11.733}, "sites": [["Zn", "3a", 0.3029, 0, "1/3"], ["H", "6c", 0.0159, 0.4719, 0.2887], ["H", "6c", 0.0094, 0.2547, 0.2882], ["H", "6c", 0.1391, 0.5217, 0.8556], ["H", "6c", 0.2027, 0.6952, 0.754], ["C", "3b", 0.7483, 0, "5/6"], ["C", "3b", 0.9632, 0, "5/6"], ["O", "6c", -0.0658, 0.3256, 0.3178], ["O", "6c", 0.0241, 0.8919, 0.4365], ["O", "6c", 0.1245, 0.7305, 0.2343], ["O", "6c", 0.1096, 0.5459, 0.7781]], "relaxed_in": "r²SCAN+rVV10", "starting_structure": "a measured one from the Crystallography Open Database"}, "ground_state": {"method": "r²SCAN+rVV10", "program": "dft", "energy_above_hull_meV_per_atom": 41, "magnetic_order": "none"}, "notes_on_the_results": {"notes": ["Where the asymmetry is near 1, Vzz's sign and axis say little.", "The remaining notes are on the crystal's structure and ground state.", "The crystal's relaxation moved far from the starting structure.", "Its volume ends 8% smaller than in the measured structure from which it began. The calculation leaves out thermal and zero-point expansion."]}, "run_times": {"this_property": ["r²SCAN+rVV10 single point with electric field gradients (57 atoms, 100 k-points): 23 s on 16 vCPUs (AMD EPYC)."]}}